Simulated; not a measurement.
{"material": "amorphous Hf₅₄Nb₂₄Zr₂₂ oxide", "family": "optical oxide films and glasses", "design": {"base": "Hf", "second": "Zr", "second_percent": 22, "third": "Nb", "third_percent": 24, "fourth": null, "fourth_percent": 0}, "nominal_atomic_percent": {"Hf": 17.31, "Nb": 7.69, "O": 67.95, "Zr": 7.05}, "method": "One cell of this glass, which learned potentials quenched from the melt and DFT then relaxed. One cell's values scatter about the glass's. Springs kept the hot anions from pairing. So fast a quench leaves more disorder than a real glass has, and the composition may really crystallise or unmix. VASP then calculated the cells in r²SCAN+rVV10 at one k-point, without spin. A learned potential proposes how the ions follow a strain or a field, and directions in which it slides are pinned. That can leave one cell's modulus a fifth too high. The moduli are Voigt's averages, an upper bound. Neighbours are counted within 1.32 times the cation's usual distance to its three nearest anions, and their means are over the cations. The mean bond length averages each kind of bond's median. The formation energy is from the elements' crystals and molecules, with no correction. The electrons' responses are plain r²SCAN's. The spectrum is of independent electrons on a finer mesh, with the empty bands raised by HSE06's shift. Tauc's line is fitted where α is 30,000 to 200,000 per cm, and no gap is given where it ends well below the cells' lowest transitions. The index is at 633 nm, from ε∞ in a finite field, with that spectrum's dispersion.", "check_against_measurements": {"summary": "Against measurements on dense films and bulk glasses of oxides and oxynitrides, this method's mean error, and its root-mean-square error in a change, were: density 1% low and 5% (45 cases); Young's modulus 18% low and 21% (29 cases); index 1% high and 3% (34 cases); dielectric constant κ 3% low and 37% (76 cases); Tauc gap 13% low and 23% (31 cases, and 1 with no value). Over amorphous materials of all sorts, they were 1% high and 2% for 50 bond lengths, and 1% high and 13% for 53 coordination numbers. No formation energy or thermal conductivity was compared.", "properties": {"density": {"bar": "met", "least_change_taken_as_resolved": "12%"}, "Young's modulus": {"bar": "missed, with an error in a change of 21% (23% among films), against a bar of 11% and 64% for predicting no change", "least_change_taken_as_resolved": "26%"}, "refractive index": {"bar": "missed, with an error in a change of 4.1% among films, against a bar of 3.5% and 19% for predicting no change", "least_change_taken_as_resolved": "7%"}, "dielectric constant κ": {"bar": "missed, with an error in a change of 37% (45% among films), against a bar of 15% and 90% for predicting no change", "least_change_taken_as_resolved": "57%"}, "Tauc gap": {"bar": "missed, with an error in a change of 23%, against a bar of 9% and 39% for predicting no change", "least_change_taken_as_resolved": "26%"}, "mean bond length": {"bar": "missed, with an error in a change of 2.7% among films, against a bar of 2% and 22% for predicting no change", "least_change_taken_as_resolved": "4%"}, "mean coordination number": {"bar": "missed, with an error in a change of 13% (15% among films), against a bar of 10% and 69% for predicting no change", "least_change_taken_as_resolved": "17%"}}}, "atoms_in_the_cell": {"Hf": 17, "Nb": 8, "O": 68, "Zr": 7}, "density_g_per_cm3": 7.273, "youngs_modulus_gpa": 136.616, "mean_coordination": 6.406, "mean_bond_length_angstrom": 2.09, "formation_energy_ev_per_atom": -3.462, "static_dielectric_constant": 19.331, "refractive_index": 2.162, "tauc_gap_ev": 4.222, "bulk_modulus_gpa": 115.507, "shear_modulus_gpa": 52.429, "electronic_dielectric_constant": 4.497, "hse06_gap_between_levels_at_gamma_ev": 4.079, "failures": [], "structure_from_the_learned_potential": {"cubic_cell_side_angstrom": 10.794, "positions_angstrom": {"Hf": [[2.086, 1.275, 8.515], [9.622, 6.476, 6.135], [5.244, 1.987, 9.87], [9.162, 9.424, 1.127], [8.054, 6.422, 2.507], [8.87, 7.183, 9.588], [3.607, 2.856, 6.272], [6.594, 6.933, 7.439], [8.317, 1.622, 9.403], [6.302, 9.195, 9.819], [0.811, 9.093, 8.746], [3.812, 9.378, 6.517], [3.395, 7.462, 9.552], [8.999, 9.645, 6.726], [6.987, 3.891, 4.668], [1.983, 2.676, 2.781], [10.062, 3.363, 6.585]], "Nb": [[2.948, 10.257, 0.312], [6.864, 8.766, 4.283], [1.611, 9.669, 3.11], [10.275, 4.341, 0.498], [1.204, 0.817, 5.585], [6.648, 4.886, 10.237], [0.517, 6.172, 3.49], [6.673, 1.194, 6.62]], "O": [[6.073, 5.212, 8.538], [8.818, 4.674, 5.673], [3.665, 2.77, 8.424], [1.248, 0.032, 9.953], [4.472, 9.066, 10.687], [2.817, 9.405, 8.19], [5.453, 10.615, 6.82], [0.289, 10.068, 1.65], [7.112, 1.942, 3.476], [0.602, 0.043, 7.449], [10.236, 10.456, 5.233], [3.214, 5.485, 8.584], [3.619, 6.55, 3.167], [2.22, 1.098, 1.299], [3.034, 3.794, 1.518], [6.371, 7.047, 3.562], [0.783, 6.643, 5.315], [1.578, 7.249, 8.551], [3.026, 0.726, 6.628], [8.768, 0.415, 2.305], [5.203, 1.353, 1.027], [3.34, 4.796, 5.912], [2.671, 2.204, 4.62], [1.377, 4.551, 3.56], [0.154, 5.105, 7.16], [5.496, 8.169, 5.702], [10.126, 8.666, 10.066], [9.486, 6.584, 4.057], [5.048, 8.031, 8.34], [7.111, 2.994, 10.405], [8.07, 7.972, 5.882], [1.455, 2.587, 9.932], [9.585, 2.64, 10.75], [6.474, 2.246, 8.124], [6.524, 0.366, 9.659], [5.782, 10.017, 3.43], [7.688, 10.512, 5.242], [8.32, 8.664, 3.089], [10.589, 2.184, 4.988], [7.142, 9.645, 0.828], [1.047, 0.712, 3.561], [7.897, 4.554, 3.104], [8.779, 7.429, 0.896], [8.49, 6.231, 7.84], [1.084, 7.857, 2.848], [3.209, 7.41, 6.135], [5.173, 4.504, 3.739], [3.517, 6.143, 0.244], [8.289, 0.463, 7.637], [4.861, 3.94, 10.567], [2.043, 8.66, 10.602], [7.792, 8.74, 8.383], [3.691, 0.634, 9.742], [8.73, 5.161, 10.382], [6.351, 5.662, 1.212], [9.334, 0.219, 10.498], [8.128, 2.321, 5.709], [10.14, 5.519, 1.973], [10.316, 8.236, 7.325], [3.183, 9.679, 2.215], [6.262, 5.561, 5.918], [9.441, 2.732, 8.245], [0.247, 2.915, 1.809], [2.224, 9.786, 5.001], [1.362, 2.509, 6.899], [5.485, 2.5, 5.701], [6.896, 7.076, 9.907], [0.879, 5.091, 10.437]], "Zr": [[6.577, 0.554, 2.123], [0.205, 1.224, 0.528], [4.592, 6.288, 4.888], [2.819, 4.237, 10.09], [2.0, 5.993, 6.98], [4.433, 5.246, 1.949], [8.986, 1.076, 4.203]]}}, "structure_relaxed_by_dft": {"cubic_cell_side_angstrom": 10.791, "positions_angstrom": {"Hf": [[2.092, 1.285, 8.523], [9.61, 6.475, 6.117], [5.237, 1.993, 9.856], [9.175, 9.411, 1.116], [8.054, 6.426, 2.507], [8.877, 7.179, 9.577], [3.612, 2.848, 6.277], [6.592, 6.912, 7.451], [8.315, 1.62, 9.406], [6.296, 9.198, 9.812], [0.809, 9.096, 8.744], [3.811, 9.39, 6.524], [3.393, 7.471, 9.547], [8.962, 9.624, 6.729], [6.999, 3.887, 4.668], [1.972, 2.666, 2.788], [10.065, 3.369, 6.584]], "Nb": [[2.939, 10.259, 0.315], [6.849, 8.766, 4.28], [1.6, 9.668, 3.106], [10.283, 4.336, 0.496], [1.211, 0.819, 5.595], [6.654, 4.884, 10.244], [0.533, 6.16, 3.49], [6.69, 1.194, 6.611]], "O": [[6.065, 5.192, 8.544], [8.803, 4.672, 5.669], [3.672, 2.782, 8.42], [1.245, 0.039, 9.949], [4.465, 9.067, 10.669], [2.818, 9.402, 8.199], [5.46, 10.615, 6.828], [0.309, 10.054, 1.632], [7.135, 1.94, 3.473], [0.634, 0.052, 7.441], [10.225, 10.449, 5.262], [3.218, 5.502, 8.592], [3.575, 6.522, 3.185], [2.214, 1.103, 1.316], [3.015, 3.81, 1.525], [6.362, 7.037, 3.56], [0.778, 6.655, 5.314], [1.572, 7.251, 8.547], [3.05, 0.735, 6.655], [8.792, 0.41, 2.29], [5.189, 1.342, 1.016], [3.337, 4.789, 5.926], [2.657, 2.163, 4.629], [1.362, 4.521, 3.599], [0.147, 5.113, 7.146], [5.482, 8.181, 5.682], [10.118, 8.675, 10.062], [9.492, 6.576, 4.048], [5.045, 8.034, 8.325], [7.108, 2.985, 10.41], [8.055, 7.954, 5.871], [1.461, 2.597, 9.951], [9.58, 2.637, 10.748], [6.481, 2.246, 8.119], [6.524, 0.373, 9.661], [5.797, 10.025, 3.401], [7.678, 10.497, 5.236], [8.313, 8.649, 3.082], [10.609, 2.194, 4.993], [7.156, 9.633, 0.808], [0.981, 0.702, 3.549], [7.897, 4.555, 3.096], [8.778, 7.414, 0.881], [8.485, 6.222, 7.832], [1.064, 7.87, 2.856], [3.203, 7.419, 6.139], [5.183, 4.505, 3.736], [3.531, 6.157, 0.249], [8.289, 0.459, 7.638], [4.862, 3.939, 10.581], [2.029, 8.662, 10.6], [7.78, 8.735, 8.377], [3.687, 0.638, 9.742], [8.73, 5.15, 10.368], [6.353, 5.672, 1.206], [9.333, 0.216, 10.494], [8.154, 2.306, 5.698], [10.157, 5.515, 1.973], [10.296, 8.233, 7.338], [3.183, 9.676, 2.214], [6.256, 5.558, 5.923], [9.441, 2.725, 8.24], [0.242, 2.92, 1.816], [2.23, 9.828, 5.003], [1.371, 2.518, 6.906], [5.494, 2.499, 5.699], [6.895, 7.067, 9.884], [0.882, 5.106, 10.434]], "Zr": [[6.591, 0.567, 2.103], [0.197, 1.228, 0.532], [4.585, 6.283, 4.889], [2.817, 4.25, 10.095], [1.997, 6.003, 6.973], [4.431, 5.246, 1.948], [9.025, 1.058, 4.193]]}}, "run_times": ["melt and quench on the learned potential PET-MAD-S 1.6 (with VASP's single points, to correct its pressure), 6 runs (100 to 103 atoms): 4,907 to 10,257 s each on 4 vCPUs (AMD EPYC).", "r²SCAN+rVV10 relaxation in VASP, 6 runs (100 to 103 atoms): 386 to 966 s each on 16 vCPUs (AMD EPYC, Intel Xeon).", "r²SCAN response to a field in VASP, 4 runs (100 to 103 atoms): 1,249 to 2,523 s each on 16 vCPUs (AMD EPYC, Intel Xeon).", "r²SCAN+rVV10 force constants in VASP, 4 runs (100 to 103 atoms): 523 to 955 s each on 16 vCPUs (AMD EPYC, Intel Xeon).", "r²SCAN+rVV10 elastic constants in VASP, 6 runs (100 to 103 atoms): 761 to 2,018 s each on 16 vCPUs (AMD EPYC, Intel Xeon).", "HSE06 levels in VASP, 4 runs (100 to 103 atoms): 199 to 533 s each on 16 vCPUs (AMD EPYC, Intel Xeon).", "r²SCAN optical spectrum in VASP, 4 runs (100 to 103 atoms): 643 to 1,225 s each on 16 vCPUs (AMD EPYC)."]}